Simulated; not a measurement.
{"series": "ZrO2 with 1 Ge on cation sites and n uncompensated anion vacancies, in a cell of 32 formula units, stress-free", "what_changes": "the number n", "about": "These values are gathered from the members' own records, and the series may have further members that aren't given here. A pair of members is compared in the methods that have both. The methods disagree on it if two put it in opposite orders, each by more than any stated margin, and it's otherwise too close to tell if one is within that margin. Signs are counted likewise. A percentage is null where the mean size is within the margin. Agreement between methods doesn't show that they're right.", "quantities": [{"quantity": "the monoclinic (P2₁/c) phase's energy over the polar phase's, in meV per formula unit", "methods_and_checks": ["DFT, from structures that the learned potential PET-MAD proposed. Each semilocal functional has its own relaxations, and any other method is a single point on those of r²SCAN+rVV10. The nearest checks against measurements follow, for r²SCAN+rVV10. The tetragonal phase's energy over the monoclinic's at 0 K, against the heats of that change in hot HfO2 and ZrO2: 28% too high on 2 values (mark 30%); the change is 98% off. This missed our marks. Whether the dopants with which one lab found a high remanent polarisation (Y, La, Sr, Ba, Nd, Sm and Er) favour polar over monoclinic HfO2, at 6.25%, more than those with a low one (Al, Ga, In, Mg, Co and Ni): 42 of 42 pairs go the right way. This met our marks. The order within either group wasn't tested. Which way HfO2's phases move with more Y, Sr, Ba, Mg or Ce, against experiment: 5 of 6 go the right way. This met our marks. The wrong one is Mg's."], "members": [{"member": "n = 0 (Zr31GeO64)", "r²SCAN+rVV10": -30.9, "r²SCAN": -46.6, "PBEsol": -49.3, "LDA": -37.1, "HSE06": -59.2}, {"member": "n = 1 (Zr31GeO63)", "r²SCAN+rVV10": -23.3, "r²SCAN": -39.2, "PBEsol": -41.4, "LDA": -28.6, "HSE06": -51.0}, {"member": "n = 2 (Zr31GeO62)", "r²SCAN+rVV10": -24.8, "r²SCAN": -40.0, "PBEsol": -40.6, "LDA": -30.3, "HSE06": -52.1}], "agreement": {"margin": 2.0, "all methods": {"on_each_member's_sign": {"agree": 3, "disagree": 0}, "on_each_pair's_order": {"agree": 2, "disagree": 0, "too_close_to_tell": 1}}, "r²SCAN against r²SCAN+rVV10": {"on_each_member's_sign": {"agree": 3, "disagree": 0}, "on_each_pair's_order": {"agree": 2, "disagree": 0, "too_close_to_tell": 1}, "mean_difference": -15.6, "mean_absolute_difference_as_percent_of_the_mean_size": 59.2, "mean_absolute_difference_in_changes_between_members_as_percent_of_their_mean_size": 9.2}, "PBEsol against r²SCAN+rVV10": {"on_each_member's_sign": {"agree": 3, "disagree": 0}, "on_each_pair's_order": {"agree": 2, "disagree": 0, "too_close_to_tell": 1}, "mean_difference": -17.4, "mean_absolute_difference_as_percent_of_the_mean_size": 66.2, "mean_absolute_difference_in_changes_between_members_as_percent_of_their_mean_size": 34.2}, "LDA against r²SCAN+rVV10": {"on_each_member's_sign": {"agree": 3, "disagree": 0}, "on_each_pair's_order": {"agree": 2, "disagree": 0, "too_close_to_tell": 1}, "mean_difference": -5.67, "mean_absolute_difference_as_percent_of_the_mean_size": 21.5, "mean_absolute_difference_in_changes_between_members_as_percent_of_their_mean_size": 11.8}, "HSE06 against r²SCAN+rVV10": {"on_each_member's_sign": {"agree": 3, "disagree": 0}, "on_each_pair's_order": {"agree": 2, "disagree": 0, "too_close_to_tell": 1}, "mean_difference": -27.8, "mean_absolute_difference_as_percent_of_the_mean_size": 105.4, "mean_absolute_difference_in_changes_between_members_as_percent_of_their_mean_size": 13.2}}}, {"quantity": "the tetragonal (P4₂/nmc) phase's energy over the polar phase's, in meV per formula unit", "methods_and_checks": ["DFT, from structures that the learned potential PET-MAD proposed. Each semilocal functional has its own relaxations, and any other method is a single point on those of r²SCAN+rVV10. The nearest checks against measurements follow, for r²SCAN+rVV10. The tetragonal phase's energy over the monoclinic's at 0 K, against the heats of that change in hot HfO2 and ZrO2: 28% too high on 2 values (mark 30%); the change is 98% off. This missed our marks. Whether the dopants with which one lab found a high remanent polarisation (Y, La, Sr, Ba, Nd, Sm and Er) favour polar over monoclinic HfO2, at 6.25%, more than those with a low one (Al, Ga, In, Mg, Co and Ni): 42 of 42 pairs go the right way. This met our marks. The order within either group wasn't tested. Which way HfO2's phases move with more Y, Sr, Ba, Mg or Ce, against experiment: 5 of 6 go the right way. This met our marks. The wrong one is Mg's."], "members": [{"member": "n = 0 (Zr31GeO64)", "r²SCAN+rVV10": -2.2, "r²SCAN": 2.3, "PBEsol": 0.2, "LDA": -17.9, "HSE06": 3.6}, {"member": "n = 1 (Zr31GeO63)", "r²SCAN+rVV10": 6.7, "r²SCAN": 11.9, "PBEsol": 9.5, "LDA": -7.8, "HSE06": 13.9}, {"member": "n = 2 (Zr31GeO62)", "r²SCAN+rVV10": 4.5, "r²SCAN": 10.2, "PBEsol": 4.7, "LDA": -14.1, "HSE06": 12.1}], "agreement": {"margin": 2.0, "all methods": {"on_each_member's_sign": {"agree": 0, "disagree": 3}, "on_each_pair's_order": {"agree": 2, "disagree": 0, "too_close_to_tell": 1}}, "r²SCAN against r²SCAN+rVV10": {"on_each_member's_sign": {"agree": 2, "disagree": 1}, "on_each_pair's_order": {"agree": 2, "disagree": 0, "too_close_to_tell": 1}, "mean_difference": 5.13, "mean_absolute_difference_as_percent_of_the_mean_size": 114.9, "mean_absolute_difference_in_changes_between_members_as_percent_of_their_mean_size": 13.5}, "PBEsol against r²SCAN+rVV10": {"on_each_member's_sign": {"agree": 2, "disagree": 0, "too_close_to_tell": 1}, "on_each_pair's_order": {"agree": 3, "disagree": 0}, "mean_difference": 1.8, "mean_absolute_difference_as_percent_of_the_mean_size": 40.3, "mean_absolute_difference_in_changes_between_members_as_percent_of_their_mean_size": 29.2}, "LDA against r²SCAN+rVV10": {"on_each_member's_sign": {"agree": 1, "disagree": 2}, "on_each_pair's_order": {"agree": 3, "disagree": 0}, "mean_difference": -16.3, "mean_absolute_difference_as_percent_of_the_mean_size": 364.2, "mean_absolute_difference_in_changes_between_members_as_percent_of_their_mean_size": 46.1}, "HSE06 against r²SCAN+rVV10": {"on_each_member's_sign": {"agree": 2, "disagree": 1}, "on_each_pair's_order": {"agree": 2, "disagree": 0, "too_close_to_tell": 1}, "mean_difference": 6.87, "mean_absolute_difference_as_percent_of_the_mean_size": 153.7, "mean_absolute_difference_in_changes_between_members_as_percent_of_their_mean_size": 20.2}}}, {"quantity": "the polar phase's gap, in eV", "methods_and_checks": ["DFT, from structures that the learned potential PET-MAD proposed. Each semilocal functional has its own relaxations, and any other method is a single point on those of r²SCAN+rVV10. The gap counts a defect's level. The nearest checks against measurements follow. The HSE06 gap, against a film of Hf0.5Zr0.5O2: 6% too high on 1 value (mark 10%). This met our marks."], "members": [{"member": "n = 0 (Zr31GeO64)", "r²SCAN+rVV10": 4.33, "r²SCAN": 4.35, "PBEsol": 3.71, "LDA": 3.73, "HSE06": 5.46}, {"member": "n = 1 (Zr31GeO63)", "r²SCAN+rVV10": 2.95, "r²SCAN": 3.0, "PBEsol": 2.56, "LDA": 2.49, "HSE06": 3.69}, {"member": "n = 2 (Zr31GeO62)", "r²SCAN+rVV10": 2.11, "r²SCAN": 2.09, "PBEsol": 1.81, "LDA": 1.78, "HSE06": 2.64}], "agreement": {"margin": 0.03, "all methods": {"on_each_member's_sign": {"agree": 3, "disagree": 0}, "on_each_pair's_order": {"agree": 3, "disagree": 0}}, "r²SCAN against r²SCAN+rVV10": {"on_each_member's_sign": {"agree": 3, "disagree": 0}, "on_each_pair's_order": {"agree": 3, "disagree": 0}, "mean_difference": 0.0167, "mean_absolute_difference_as_percent_of_the_mean_size": 1.0, "mean_absolute_difference_in_changes_between_members_as_percent_of_their_mean_size": 3.2}, "PBEsol against r²SCAN+rVV10": {"on_each_member's_sign": {"agree": 3, "disagree": 0}, "on_each_pair's_order": {"agree": 3, "disagree": 0}, "mean_difference": -0.437, "mean_absolute_difference_as_percent_of_the_mean_size": 14.0, "mean_absolute_difference_in_changes_between_members_as_percent_of_their_mean_size": 14.4}, "LDA against r²SCAN+rVV10": {"on_each_member's_sign": {"agree": 3, "disagree": 0}, "on_each_pair's_order": {"agree": 3, "disagree": 0}, "mean_difference": -0.463, "mean_absolute_difference_as_percent_of_the_mean_size": 14.8, "mean_absolute_difference_in_changes_between_members_as_percent_of_their_mean_size": 12.2}, "HSE06 against r²SCAN+rVV10": {"on_each_member's_sign": {"agree": 3, "disagree": 0}, "on_each_pair's_order": {"agree": 3, "disagree": 0}, "mean_difference": 0.8, "mean_absolute_difference_as_percent_of_the_mean_size": 25.6, "mean_absolute_difference_in_changes_between_members_as_percent_of_their_mean_size": 27.0}}}, {"quantity": "the barrier to uniform reversal by the tetragonal structure, in meV per formula unit", "methods_and_checks": ["DFT, from structures that the learned potential PET-MAD proposed. Each semilocal functional has its own relaxations, and any other method is a single point on those of r²SCAN+rVV10. A barrier is its top over the starting state, so it leaves out the larger climb from any lower structure on the way. Barriers have no measured values. The nearest checks against measurements follow, for r²SCAN+rVV10. The steepest slope of a uniform reversal's energy against its polarisation, on the route where it's least, against the coercive fields along c of (111) HfO2 films with Ce, Y or Zr: 7.7 times as large on 5 values (mark 50%). This missed our marks. Films switch by nuclei and moving walls."], "members": [{"member": "n = 0 (Zr31GeO64)", "r²SCAN+rVV10": 21.9, "r²SCAN": 19.9, "PBEsol": 23.8, "LDA": 23.4, "HSE06": 19.6}, {"member": "n = 1 (Zr31GeO63)", "r²SCAN+rVV10": 33.6, "r²SCAN": 32.6, "PBEsol": 34.6, "LDA": 33.5, "HSE06": 32.4}, {"member": "n = 2 (Zr31GeO62)", "r²SCAN+rVV10": 33.5, "r²SCAN": 32.2, "PBEsol": 32.4, "LDA": 30.4, "HSE06": 32.1}], "agreement": {"margin": 2.0, "all methods": {"on_each_member's_sign": {"agree": 3, "disagree": 0}, "on_each_pair's_order": {"agree": 2, "disagree": 0, "too_close_to_tell": 1}}, "r²SCAN against r²SCAN+rVV10": {"on_each_member's_sign": {"agree": 3, "disagree": 0}, "on_each_pair's_order": {"agree": 2, "disagree": 0, "too_close_to_tell": 1}, "mean_difference": -1.43, "mean_absolute_difference_as_percent_of_the_mean_size": 4.8, "mean_absolute_difference_in_changes_between_members_as_percent_of_their_mean_size": 8.5}, "PBEsol against r²SCAN+rVV10": {"on_each_member's_sign": {"agree": 3, "disagree": 0}, "on_each_pair's_order": {"agree": 2, "disagree": 0, "too_close_to_tell": 1}, "mean_difference": 0.6, "mean_absolute_difference_as_percent_of_the_mean_size": 4.5, "mean_absolute_difference_in_changes_between_members_as_percent_of_their_mean_size": 25.6}, "LDA against r²SCAN+rVV10": {"on_each_member's_sign": {"agree": 3, "disagree": 0}, "on_each_pair's_order": {"agree": 2, "disagree": 0, "too_close_to_tell": 1}, "mean_difference": -0.567, "mean_absolute_difference_as_percent_of_the_mean_size": 5.3, "mean_absolute_difference_in_changes_between_members_as_percent_of_their_mean_size": 39.3}, "HSE06 against r²SCAN+rVV10": {"on_each_member's_sign": {"agree": 3, "disagree": 0}, "on_each_pair's_order": {"agree": 2, "disagree": 0, "too_close_to_tell": 1}, "mean_difference": -1.63, "mean_absolute_difference_as_percent_of_the_mean_size": 5.5, "mean_absolute_difference_in_changes_between_members_as_percent_of_their_mean_size": 9.4}}}, {"quantity": "the barrier to uniform reversal across the cation planes, in meV per formula unit", "methods_and_checks": ["DFT, from structures that the learned potential PET-MAD proposed. Each semilocal functional has its own relaxations, and any other method is a single point on those of r²SCAN+rVV10. A barrier is its top over the starting state, so it leaves out the larger climb from any lower structure on the way. Barriers have no measured values. The nearest checks against measurements follow, for r²SCAN+rVV10. The steepest slope of a uniform reversal's energy against its polarisation, on the route where it's least, against the coercive fields along c of (111) HfO2 films with Ce, Y or Zr: 7.7 times as large on 5 values (mark 50%). This missed our marks. Films switch by nuclei and moving walls."], "members": [{"member": "n = 0 (Zr31GeO64)", "r²SCAN+rVV10": 134.2, "r²SCAN": 149.5, "PBEsol": 137.7, "LDA": 131.6, "HSE06": 171.6}, {"member": "n = 1 (Zr31GeO63)", "r²SCAN+rVV10": 125.7, "r²SCAN": 137.8, "PBEsol": 129.2, "LDA": 125.3, "HSE06": 157.4}, {"member": "n = 2 (Zr31GeO62)", "r²SCAN+rVV10": 120.2, "r²SCAN": 134.4, "PBEsol": 124.4, "LDA": 118.0, "HSE06": 155.9}], "agreement": {"margin": 2.0, "all methods": {"on_each_member's_sign": {"agree": 3, "disagree": 0}, "on_each_pair's_order": {"agree": 2, "disagree": 0, "too_close_to_tell": 1}}, "r²SCAN against r²SCAN+rVV10": {"on_each_member's_sign": {"agree": 3, "disagree": 0}, "on_each_pair's_order": {"agree": 3, "disagree": 0}, "mean_difference": 13.9, "mean_absolute_difference_as_percent_of_the_mean_size": 10.9, "mean_absolute_difference_in_changes_between_members_as_percent_of_their_mean_size": 22.9}, "PBEsol against r²SCAN+rVV10": {"on_each_member's_sign": {"agree": 3, "disagree": 0}, "on_each_pair's_order": {"agree": 3, "disagree": 0}, "mean_difference": 3.73, "mean_absolute_difference_as_percent_of_the_mean_size": 2.9, "mean_absolute_difference_in_changes_between_members_as_percent_of_their_mean_size": 5.0}, "LDA against r²SCAN+rVV10": {"on_each_member's_sign": {"agree": 3, "disagree": 0}, "on_each_pair's_order": {"agree": 3, "disagree": 0}, "mean_difference": -1.73, "mean_absolute_difference_as_percent_of_the_mean_size": 1.4, "mean_absolute_difference_in_changes_between_members_as_percent_of_their_mean_size": 15.7}, "HSE06 against r²SCAN+rVV10": {"on_each_member's_sign": {"agree": 3, "disagree": 0}, "on_each_pair's_order": {"agree": 2, "disagree": 0, "too_close_to_tell": 1}, "mean_difference": 34.9, "mean_absolute_difference_as_percent_of_the_mean_size": 27.6, "mean_absolute_difference_in_changes_between_members_as_percent_of_their_mean_size": 40.7}}}, {"quantity": "the barrier on the lowest free path found, in meV per formula unit", "methods_and_checks": ["DFT, from structures that the learned potential PET-MAD proposed. Each semilocal functional has its own relaxations, and any other method is a single point on those of r²SCAN+rVV10. A barrier is its top over the starting state, so it leaves out the larger climb from any lower structure on the way. On a free path the rows of atoms needn't reverse in step, so its barrier depends on the cell's size. The main method is r²SCAN+rVV10. The other methods have only the saddle that is highest in the main one. Barriers have no measured values. The nearest checks against measurements follow, for r²SCAN+rVV10. The steepest slope of a uniform reversal's energy against its polarisation, on the route where it's least, against the coercive fields along c of (111) HfO2 films with Ce, Y or Zr: 7.7 times as large on 5 values (mark 50%). This missed our marks. Films switch by nuclei and moving walls."], "members": [{"member": "n = 0 (Zr31GeO64)", "r²SCAN+rVV10": 17.6, "r²SCAN": 16.2, "PBEsol": 19.9, "LDA": 18.0, "HSE06": 15.7}, {"member": "n = 1 (Zr31GeO63)", "r²SCAN+rVV10": 28.1, "r²SCAN": 27.4, "PBEsol": 27.1, "LDA": 27.1, "HSE06": 26.9}, {"member": "n = 2 (Zr31GeO62)", "note": "No value, for a reason that its own record gives."}], "agreement": {"margin": 2.0, "all methods": {"on_each_member's_sign": {"agree": 2, "disagree": 0}, "on_each_pair's_order": {"agree": 1, "disagree": 0}}, "r²SCAN against r²SCAN+rVV10": {"on_each_member's_sign": {"agree": 2, "disagree": 0}, "on_each_pair's_order": {"agree": 1, "disagree": 0}, "mean_difference": -1.05, "mean_absolute_difference_as_percent_of_the_mean_size": 4.6, "mean_absolute_difference_in_changes_between_members_as_percent_of_their_mean_size": 6.7}, "PBEsol against r²SCAN+rVV10": {"on_each_member's_sign": {"agree": 2, "disagree": 0}, "on_each_pair's_order": {"agree": 1, "disagree": 0}, "mean_difference": 0.65, "mean_absolute_difference_as_percent_of_the_mean_size": 7.2, "mean_absolute_difference_in_changes_between_members_as_percent_of_their_mean_size": 31.4}, "LDA against r²SCAN+rVV10": {"on_each_member's_sign": {"agree": 2, "disagree": 0}, "on_each_pair's_order": {"agree": 1, "disagree": 0}, "mean_difference": -0.3, "mean_absolute_difference_as_percent_of_the_mean_size": 3.1, "mean_absolute_difference_in_changes_between_members_as_percent_of_their_mean_size": 13.3}, "HSE06 against r²SCAN+rVV10": {"on_each_member's_sign": {"agree": 2, "disagree": 0}, "on_each_pair's_order": {"agree": 1, "disagree": 0}, "mean_difference": -1.55, "mean_absolute_difference_as_percent_of_the_mean_size": 6.8, "mean_absolute_difference_in_changes_between_members_as_percent_of_their_mean_size": 6.7}}}, {"quantity": "the polarisation that reverses by the tetragonal structure, in μC/cm²", "methods_and_checks": ["DFT, from structures that the learned potential PET-MAD proposed. Each semilocal functional has its own relaxations, and any other method is a single point on those of r²SCAN+rVV10. The nearest checks against measurements follow, for r²SCAN+rVV10. The polarisation by the tetragonal route, against spontaneous ones inferred from Y-doped HfO2 films: 12% off on 3 values (mark 20%). This met our marks. That polarisation, against √3 times the remanent one of (111) HfO2 films with Ce, Y or Zr: 2.1 times as large on 5 values (mark 20%); the changes are 46% off; 2 of 2 go the right way. This missed our marks. A remanent value counts only the part of a film that is polar and switches."], "members": [{"member": "n = 0 (Zr31GeO64)", "r²SCAN+rVV10": 48.9, "r²SCAN": 46.7, "PBEsol": 50.0, "LDA": 52.4}, {"member": "n = 1 (Zr31GeO63)", "r²SCAN+rVV10": 47.3, "r²SCAN": 45.1, "PBEsol": 48.6, "LDA": 50.6}, {"member": "n = 2 (Zr31GeO62)", "r²SCAN+rVV10": 47.3, "r²SCAN": 45.1, "PBEsol": 48.8, "LDA": 50.6}], "agreement": {"margin": 0.3, "all methods": {"on_each_member's_sign": {"agree": 3, "disagree": 0}, "on_each_pair's_order": {"agree": 2, "disagree": 0, "too_close_to_tell": 1}}, "r²SCAN against r²SCAN+rVV10": {"on_each_member's_sign": {"agree": 3, "disagree": 0}, "on_each_pair's_order": {"agree": 2, "disagree": 0, "too_close_to_tell": 1}, "mean_difference": -2.2, "mean_absolute_difference_as_percent_of_the_mean_size": 4.6, "mean_absolute_difference_in_changes_between_members_as_percent_of_their_mean_size": 0.0}, "PBEsol against r²SCAN+rVV10": {"on_each_member's_sign": {"agree": 3, "disagree": 0}, "on_each_pair's_order": {"agree": 2, "disagree": 0, "too_close_to_tell": 1}, "mean_difference": 1.3, "mean_absolute_difference_as_percent_of_the_mean_size": 2.7, "mean_absolute_difference_in_changes_between_members_as_percent_of_their_mean_size": 25.0}, "LDA against r²SCAN+rVV10": {"on_each_member's_sign": {"agree": 3, "disagree": 0}, "on_each_pair's_order": {"agree": 2, "disagree": 0, "too_close_to_tell": 1}, "mean_difference": 3.37, "mean_absolute_difference_as_percent_of_the_mean_size": 7.0, "mean_absolute_difference_in_changes_between_members_as_percent_of_their_mean_size": 12.5}}}, {"quantity": "the polarisation that reverses across the cation planes, in μC/cm²", "methods_and_checks": ["DFT, from structures that the learned potential PET-MAD proposed. Each semilocal functional has its own relaxations, and any other method is a single point on those of r²SCAN+rVV10. The nearest checks against measurements follow, for r²SCAN+rVV10. The polarisation by the tetragonal route, against spontaneous ones inferred from Y-doped HfO2 films: 12% off on 3 values (mark 20%). This met our marks. That polarisation, against √3 times the remanent one of (111) HfO2 films with Ce, Y or Zr: 2.1 times as large on 5 values (mark 20%); the changes are 46% off; 2 of 2 go the right way. This missed our marks. A remanent value counts only the part of a film that is polar and switches."], "members": [{"member": "n = 0 (Zr31GeO64)", "r²SCAN+rVV10": 71.2, "r²SCAN": 72.8, "PBEsol": 70.7, "LDA": 70.2}, {"member": "n = 1 (Zr31GeO63)", "r²SCAN+rVV10": 68.4, "r²SCAN": 70.0, "PBEsol": 67.8, "LDA": 67.5}, {"member": "n = 2 (Zr31GeO62)", "r²SCAN+rVV10": 68.4, "r²SCAN": 70.1, "PBEsol": 67.9, "LDA": 67.7}], "agreement": {"margin": 0.3, "all methods": {"on_each_member's_sign": {"agree": 3, "disagree": 0}, "on_each_pair's_order": {"agree": 2, "disagree": 0, "too_close_to_tell": 1}}, "r²SCAN against r²SCAN+rVV10": {"on_each_member's_sign": {"agree": 3, "disagree": 0}, "on_each_pair's_order": {"agree": 2, "disagree": 0, "too_close_to_tell": 1}, "mean_difference": 1.63, "mean_absolute_difference_as_percent_of_the_mean_size": 2.4, "mean_absolute_difference_in_changes_between_members_as_percent_of_their_mean_size": 3.6}, "PBEsol against r²SCAN+rVV10": {"on_each_member's_sign": {"agree": 3, "disagree": 0}, "on_each_pair's_order": {"agree": 2, "disagree": 0, "too_close_to_tell": 1}, "mean_difference": -0.533, "mean_absolute_difference_as_percent_of_the_mean_size": 0.8, "mean_absolute_difference_in_changes_between_members_as_percent_of_their_mean_size": 3.6}, "LDA against r²SCAN+rVV10": {"on_each_member's_sign": {"agree": 3, "disagree": 0}, "on_each_pair's_order": {"agree": 2, "disagree": 0, "too_close_to_tell": 1}, "mean_difference": -0.867, "mean_absolute_difference_as_percent_of_the_mean_size": 1.3, "mean_absolute_difference_in_changes_between_members_as_percent_of_their_mean_size": 10.7}}}]}